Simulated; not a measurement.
{"material": "amorphous B₀.₈Ge₀.₂O₁.₆ on 4H-SiC", "family": "amorphous insulators on GaN and silicon carbide", "design": {"channel": "4H-SiC", "host": "B", "guest": "Ge", "share": 0.2, "nitrogen": 0}, "what": "one periodic stack of amorphous B₀.₈Ge₀.₂O₁.₆ and 4H-SiC(0001), with two interfaces", "formula": "B36C120Ge9H24O84Si120", "method": "Quenched from the melt with the learned potential PET-MAD, and partly relaxed in r²SCAN with the channel's inner planes held. The barriers use this stack's line-up, HSE06 edges for the channel, and dielectric-dependent PBE0 edges for the vibrating glass. The channel is two mirrored halves, whose backs are capped with hydrogen and face each other across a gap.", "check_against_measurements": {"summary": "Barriers for holes were compared with 18 photoemission values from three groups, mostly of simple oxides on GaN. A change of insulator within one group's values was 0.63 eV off, against 1.03 eV for predicting no change, but among the metal oxides alone it was hardly better than predicting no change. Barriers for electrons failed the same check (1.6 eV off, no better than no change), and oxynitrides, the interface's own dipole and the other properties are unchecked.", "properties": {"barrier for holes": {"bar": "missed, with an error in a change of 0.63 eV, where 0.5 was allowed and predicting no change gives 1.03", "least_change_taken_as_resolved": "0.65 eV"}}, "failed": {"barrier for electrons": "an error in a change of 1.63 eV, against a bar of 0.50 and 1.60 for predicting no change"}}, "known_limit": "Against 12 measured cases on GaN and SiC, ten of this method's conduction edges were within about 0.8 eV, as often high as low. MgO's was about 3 eV too low, and that of an oxide of Al and Ti 1.5 eV too high. So a change in the barrier for electrons between insulators was no better than predicting none.", "caveats": ["By our own rule, a cell is partly crystallised if its cations' strongest Bragg peak is over half a perfect crystal's. Glassy ones have 0.15 to 0.4 of it, and some lie between.", "The hybrid's gaps of these glasses can miss those of real films by about 2 eV either way. Silica's is 9.9 eV against a measured 8.9 (Afanas'ev and Stesmans, 2000), and MgO's barriers on GaN are 2.3 eV for holes and 0.1 for electrons, against a measured 1.2 and 2.8 (Supardan and colleagues, 2019)."], "quench_ps": 13.8, "partly_crystallised": false, "strongest_bragg_peak_of_the_cations": 0.217, "barriers_ev": {"electrons": 2.787, "holes": 3.524}, "r2scan_gap_at_one_k_point_ev": 3.148, "largest_force_left_ev_angstrom": 0.098, "structure_from_learned_potential": {"lattice_angstrom": [[9.228, 5.328, 0.0], [-9.228, 5.328, 0.0], [0.0, 0.0, 47.794]], "sites_fractional": [["Si", 0.9995, 0.4961, 0.5729], ["Si", 0.1626, 0.8345, 0.5745], ["Si", 0.0045, 0.0122, 0.5756], ["Si", 0.1708, 0.3376, 0.573], ["Si", 0.3362, 0.6778, 0.5745], ["Si", 0.3364, 0.1724, 0.5732], ["Si", 0.504, 0.5045, 0.572], ["Si", 0.664, 0.8258, 0.5739], ["Si", 0.5005, 0.9982, 0.5729], ["Si", 0.6677, 0.3356, 0.5709], ["Si", 0.8374, 0.6675, 0.5736], ["Si", 0.8309, 0.1672, 0.5723], ["C", 0.1656, 0.6683, 0.5612], ["C", 0.3327, 0.0007, 0.5615], ["C", 0.1697, 0.1708, 0.5601], ["C", 0.3354, 0.5076, 0.5611], ["C", 0.5029, 0.8346, 0.5596], ["C", 0.5009, 0.3365, 0.5594], ["C", 0.6719, 0.6673, 0.5594], ["C", 0.8316, 0.9984, 0.562], ["C", 0.6642, 0.166, 0.5595], ["C", 0.8364, 0.5019, 0.5595], ["C", 0.0003, 0.8402, 0.5616], ["C", 0.0011, 0.332, 0.5596], ["Si", 0.1665, 0.667, 0.5212], ["Si", 0.3327, 0.9998, 0.5212], ["Si", 0.1668, 0.1669, 0.5208], ["Si", 0.3334, 0.5019, 0.5211], ["Si", 0.5006, 0.8332, 0.5206], ["Si", 0.4999, 0.3339, 0.5202], ["Si", 0.668, 0.667, 0.5204], ["Si", 0.833, 0.9991, 0.5214], ["Si", 0.666, 0.166, 0.5203], ["Si", 0.8341, 0.5007, 0.5204], ["Si", 1.0, 0.8351, 0.5214], ["Si", 0.0003, 0.3331, 0.5204], ["C", 0.1667, 0.5, 0.5076], ["C", 0.3333, 0.8333, 0.5076], ["C", 0.1667, 1.0, 0.5076], ["C", 0.3333, 0.3333, 0.5076], ["C", 0.5, 0.6667, 0.5076], ["C", 0.5, 0.1667, 0.5076], ["C", 0.6667, 0.5, 0.5076], ["C", 0.8333, 0.8333, 0.5076], ["C", 0.6667, 1.0, 0.5076], ["C", 0.8333, 0.3333, 0.5076], ["C", 0.0, 0.6667, 0.5076], ["C", 0.0, 0.1667, 0.5076], ["Si", 0.1667, 0.5, 0.468], ["Si", 0.3333, 0.8333, 0.468], ["Si", 0.1667, 1.0, 0.468], ["Si", 0.3333, 0.3333, 0.468], ["Si", 0.5, 0.6667, 0.468], ["Si", 0.5, 0.1667, 0.468], ["Si", 0.6667, 0.5, 0.468], ["Si", 0.8333, 0.8333, 0.468], ["Si", 0.6667, 1.0, 0.468], ["Si", 0.8333, 0.3333, 0.468], ["Si", 0.0, 0.6667, 0.468], ["Si", 0.0, 0.1667, 0.468], ["C", 0.1667, 0.6667, 0.4548], ["C", 0.3333, 0.0, 0.4548], ["C", 0.1667, 0.1667, 0.4548], ["C", 0.3333, 0.5, 0.4548], ["C", 0.5, 0.8333, 0.4548], ["C", 0.5, 0.3333, 0.4548], ["C", 0.6667, 0.6667, 0.4548], ["C", 0.8333, 0.0, 0.4548], ["C", 0.6667, 0.1667, 0.4548], ["C", 0.8333, 0.5, 0.4548], ["C", 0.0, 0.8333, 0.4548], ["C", 0.0, 0.3333, 0.4548], ["Si", 0.1667, 0.6667, 0.4153], ["Si", 0.3333, 0.0, 0.4153], ["Si", 0.1667, 0.1667, 0.4153], ["Si", 0.3333, 0.5, 0.4153], ["Si", 0.5, 0.8333, 0.4153], ["Si", 0.5, 0.3333, 0.4153], ["Si", 0.6667, 0.6667, 0.4153], ["Si", 0.8333, 0.0, 0.4153], ["Si", 0.6667, 0.1667, 0.4153], ["Si", 0.8333, 0.5, 0.4153], ["Si", 0.0, 0.8333, 0.4153], ["Si", 0.0, 0.3333, 0.4153], ["C", 1.0, 0.5, 0.4023], ["C", 0.1667, 0.8333, 0.4023], ["C", 0.0, 0.0, 0.4023], ["C", 0.1667, 0.3333, 0.4023], ["C", 0.3333, 0.6667, 0.4023], ["C", 0.3333, 0.1667, 0.4023], ["C", 0.5, 0.5, 0.4023], ["C", 0.6667, 0.8333, 0.4023], ["C", 0.5, 1.0, 0.4023], ["C", 0.6667, 0.3333, 0.4023], ["C", 0.8333, 0.6667, 0.4023], ["C", 0.8333, 0.1667, 0.4023], ["Si", 1.0, 0.5, 0.3627], ["Si", 0.1667, 0.8333, 0.3627], ["Si", 0.0, 0.0, 0.3627], ["Si", 0.1667, 0.3333, 0.3627], ["Si", 0.3333, 0.6667, 0.3627], ["Si", 0.3333, 0.1667, 0.3627], ["Si", 0.5, 0.5, 0.3627], ["Si", 0.6667, 0.8333, 0.3627], ["Si", 0.5, 1.0, 0.3627], ["Si", 0.6667, 0.3333, 0.3627], ["Si", 0.8333, 0.6667, 0.3627], ["Si", 0.8333, 0.1667, 0.3627], ["C", 0.1667, 0.6667, 0.3495], ["C", 0.3333, 0.0, 0.3495], ["C", 0.1667, 0.1667, 0.3495], ["C", 0.3333, 0.5, 0.3495], ["C", 0.5, 0.8333, 0.3495], ["C", 0.5, 0.3333, 0.3495], ["C", 0.6667, 0.6667, 0.3495], ["C", 0.8333, 0.0, 0.3495], ["C", 0.6667, 0.1667, 0.3495], ["C", 0.8333, 0.5, 0.3495], ["C", 0.0, 0.8333, 0.3495], ["C", 0.0, 0.3333, 0.3495], ["H", 0.1667, 0.6667, 0.3271], ["H", 0.3333, 0.0, 0.3271], ["H", 0.1667, 0.1667, 0.3271], ["H", 0.3333, 0.5, 0.3271], ["H", 0.5, 0.8333, 0.3271], ["H", 0.5, 0.3333, 0.3271], ["H", 0.6667, 0.6667, 0.3271], ["H", 0.8333, 0.0, 0.3271], ["H", 0.6667, 0.1667, 0.3271], ["H", 0.8333, 0.5, 0.3271], ["H", 0.0, 0.8333, 0.3271], ["H", 0.0, 0.3333, 0.3271], ["Si", 0.9972, 0.4989, 0.0002], ["Si", 0.1668, 0.8338, 0.0012], ["Si", 0.997, 0.0037, 0.0017], ["Si", 0.1676, 0.3351, 0.0008], ["Si", 0.3278, 0.6732, 0.0013], ["Si", 0.3274, 0.1744, 0.9994], ["Si", 0.5005, 0.5125, 0.9977], ["Si", 0.663, 0.8361, 0.0016], ["Si", 0.5022, 0.0092, 0.9999], ["Si", 0.6632, 0.3304, 0.9991], ["Si", 0.836, 0.6684, 0.999], ["Si", 0.8361, 0.1632, 0.9992], ["C", 0.1612, 0.6661, 0.0146], ["C", 0.3331, 0.0068, 0.0122], ["C", 0.1641, 0.1687, 0.0146], ["C", 0.3334, 0.5064, 0.0125], ["C", 0.4968, 0.8387, 0.0135], ["C", 0.4989, 0.3402, 0.0111], ["C", 0.6685, 0.6699, 0.0124], ["C", 0.8301, 0.9993, 0.0146], ["C", 0.6708, 0.1692, 0.0129], ["C", 0.8296, 0.4987, 0.0123], ["C", 0.0005, 0.8359, 0.0126], ["C", 0.9993, 0.3328, 0.0126], ["Si", 0.1655, 0.6661, 0.0534], ["Si", 0.3334, 0.0017, 0.0524], ["Si", 0.1665, 0.1669, 0.0533], ["Si", 0.3337, 0.5011, 0.0524], ["Si", 0.4995, 0.8348, 0.0529], ["Si", 0.4999, 0.3351, 0.0518], ["Si", 0.667, 0.6665, 0.0524], ["Si", 0.8326, 0.0001, 0.0533], ["Si", 0.6679, 0.167, 0.0525], ["Si", 0.8323, 0.4995, 0.0523], ["Si", 0.9999, 0.8335, 0.0526], ["Si", 0.9996, 0.3329, 0.0525], ["C", 0.1667, 0.5, 0.0657], ["C", 0.3333, 0.8333, 0.0657], ["C", 0.1667, 1.0, 0.0657], ["C", 0.3333, 0.3333, 0.0657], ["C", 0.5, 0.6667, 0.0657], ["C", 0.5, 0.1667, 0.0657], ["C", 0.6667, 0.5, 0.0657], ["C", 0.8333, 0.8333, 0.0657], ["C", 0.6667, 1.0, 0.0657], ["C", 0.8333, 0.3333, 0.0657], ["C", 0.0, 0.6667, 0.0657], ["C", 0.0, 0.1667, 0.0657], ["Si", 0.1667, 0.5, 0.1054], ["Si", 0.3333, 0.8333, 0.1054], ["Si", 0.1667, 1.0, 0.1054], ["Si", 0.3333, 0.3333, 0.1054], ["Si", 0.5, 0.6667, 0.1054], ["Si", 0.5, 0.1667, 0.1054], ["Si", 0.6667, 0.5, 0.1054], ["Si", 0.8333, 0.8333, 0.1054], ["Si", 0.6667, 1.0, 0.1054], ["Si", 0.8333, 0.3333, 0.1054], ["Si", 0.0, 0.6667, 0.1054], ["Si", 0.0, 0.1667, 0.1054], ["C", 0.1667, 0.6667, 0.1186], ["C", 0.3333, 0.0, 0.1186], ["C", 0.1667, 0.1667, 0.1186], ["C", 0.3333, 0.5, 0.1186], ["C", 0.5, 0.8333, 0.1186], ["C", 0.5, 0.3333, 0.1186], ["C", 0.6667, 0.6667, 0.1186], ["C", 0.8333, 0.0, 0.1186], ["C", 0.6667, 0.1667, 0.1186], ["C", 0.8333, 0.5, 0.1186], ["C", 0.0, 0.8333, 0.1186], ["C", 0.0, 0.3333, 0.1186], ["Si", 0.1667, 0.6667, 0.1581], ["Si", 0.3333, 0.0, 0.1581], ["Si", 0.1667, 0.1667, 0.1581], ["Si", 0.3333, 0.5, 0.1581], ["Si", 0.5, 0.8333, 0.1581], ["Si", 0.5, 0.3333, 0.1581], ["Si", 0.6667, 0.6667, 0.1581], ["Si", 0.8333, 0.0, 0.1581], ["Si", 0.6667, 0.1667, 0.1581], ["Si", 0.8333, 0.5, 0.1581], ["Si", 0.0, 0.8333, 0.1581], ["Si", 0.0, 0.3333, 0.1581], ["C", 1.0, 0.5, 0.1711], ["C", 0.1667, 0.8333, 0.1711], ["C", 0.0, 0.0, 0.1711], ["C", 0.1667, 0.3333, 0.1711], ["C", 0.3333, 0.6667, 0.1711], ["C", 0.3333, 0.1667, 0.1711], ["C", 0.5, 0.5, 0.1711], ["C", 0.6667, 0.8333, 0.1711], ["C", 0.5, 1.0, 0.1711], ["C", 0.6667, 0.3333, 0.1711], ["C", 0.8333, 0.6667, 0.1711], ["C", 0.8333, 0.1667, 0.1711], ["Si", 1.0, 0.5, 0.2107], ["Si", 0.1667, 0.8333, 0.2107], ["Si", 0.0, 0.0, 0.2107], ["Si", 0.1667, 0.3333, 0.2107], ["Si", 0.3333, 0.6667, 0.2107], ["Si", 0.3333, 0.1667, 0.2107], ["Si", 0.5, 0.5, 0.2107], ["Si", 0.6667, 0.8333, 0.2107], ["Si", 0.5, 1.0, 0.2107], ["Si", 0.6667, 0.3333, 0.2107], ["Si", 0.8333, 0.6667, 0.2107], ["Si", 0.8333, 0.1667, 0.2107], ["C", 0.1667, 0.6667, 0.2239], ["C", 0.3333, 0.0, 0.2239], ["C", 0.1667, 0.1667, 0.2239], ["C", 0.3333, 0.5, 0.2239], ["C", 0.5, 0.8333, 0.2239], ["C", 0.5, 0.3333, 0.2239], ["C", 0.6667, 0.6667, 0.2239], ["C", 0.8333, 0.0, 0.2239], ["C", 0.6667, 0.1667, 0.2239], ["C", 0.8333, 0.5, 0.2239], ["C", 0.0, 0.8333, 0.2239], ["C", 0.0, 0.3333, 0.2239], ["H", 0.1667, 0.6667, 0.2463], ["H", 0.3333, 0.0, 0.2463], ["H", 0.1667, 0.1667, 0.2463], ["H", 0.3333, 0.5, 0.2463], ["H", 0.5, 0.8333, 0.2463], ["H", 0.5, 0.3333, 0.2463], ["H", 0.6667, 0.6667, 0.2463], ["H", 0.8333, 0.0, 0.2463], ["H", 0.6667, 0.1667, 0.2463], ["H", 0.8333, 0.5, 0.2463], ["H", 0.0, 0.8333, 0.2463], ["H", 0.0, 0.3333, 0.2463], ["O", 0.35, 0.7178, 0.6086], ["O", 0.7205, 0.0048, 0.8198], ["O", 0.6763, 0.3352, 0.6044], ["O", 0.3206, 0.6985, 0.9673], ["B", 0.2606, 0.772, 0.9538], ["O", 0.271, 0.9403, 0.6946], ["O", 0.2299, 0.6491, 0.8215], ["O", 0.6975, 0.2378, 0.7322], ["O", 0.9975, 0.9481, 0.767], ["O", 0.9521, 0.8219, 0.9258], ["O", 0.2612, 0.286, 0.9241], ["Ge", 0.096, 0.202, 0.6323], ["B", 0.8963, 0.6217, 0.8073], ["O", 0.4972, 0.5424, 0.9632], ["B", 0.405, 0.1851, 0.6315], ["O", 0.0274, 0.6292, 0.6534], ["B", 0.56, 0.1678, 0.9514], ["Ge", 0.0461, 0.0969, 0.8467], ["O", 0.4605, 0.6744, 0.6926], ["B", 0.2519, 0.2708, 0.9521], ["O", 0.7706, 0.3373, 0.6482], ["B", 0.5545, 0.6482, 0.62], ["O", 0.2974, 0.5919, 0.7377], ["O", 0.9161, 0.744, 0.7946], ["B", 0.8918, 0.0474, 0.9531], ["O", 0.6882, 0.8193, 0.6708], ["O", 0.9568, 0.6036, 0.9275], ["O", 0.9941, 0.2672, 0.6505], ["O", 0.7054, 0.7216, 0.9212], ["O", 0.3419, 0.0554, 0.6439], ["O", 0.7253, 0.8948, 0.7316], ["O", 0.5165, 0.5226, 0.6058], ["O", 0.1776, 0.3418, 0.6072], ["O", 0.5178, 0.7592, 0.7599], ["O", 0.9852, 0.0162, 0.9679], ["O", 0.4842, 0.9616, 0.8998], ["O", 0.5383, 0.0523, 0.7635], ["B", 0.3175, 0.7877, 0.8324], ["B", 0.2805, 0.1491, 0.8789], ["O", 0.247, 0.8143, 0.8539], ["O", 0.1584, 0.5728, 0.6848], ["B", 0.4131, 0.9792, 0.7484], ["O", 0.7401, 0.7909, 0.7752], ["O", 0.051, 0.2881, 0.8008], ["B", 0.1105, 0.4686, 0.8959], ["O", 0.6147, 0.8038, 0.8426], ["O", 0.9456, 0.6322, 0.8344], ["O", 0.493, 0.979, 0.6073], ["B", 0.3917, 0.7311, 0.7469], ["Ge", 0.9978, 0.7398, 0.6311], ["O", 0.5662, 0.1127, 0.6906], ["O", 0.1809, 0.3273, 0.9669], ["O", 0.2469, 0.3685, 0.6963], ["O", 0.1546, 0.2025, 0.7689], ["Ge", 0.2836, 0.5441, 0.7026], ["B", 0.7541, 0.9144, 0.836], ["B", 0.5797, 0.8952, 0.8274], ["B", 0.2895, 0.0504, 0.7128], ["B", 0.9976, 0.5112, 0.9383], ["B", 0.6417, 0.2384, 0.7065], ["B", 0.8674, 0.9731, 0.7238], ["O", 0.7573, 0.6143, 0.6889], ["O", 0.8462, 0.6604, 0.6081], ["O", 0.8477, 0.6662, 0.9652], ["B", 0.7844, 0.5038, 0.6948], ["O", 0.2153, 0.4329, 0.8903], ["O", 0.312, 0.196, 0.9654], ["O", 0.8496, 0.9814, 0.9275], ["B", 0.5472, 0.7074, 0.6698], ["O", 0.3668, 0.0936, 0.8856], ["O", 0.8293, 0.4928, 0.793], ["O", 0.1758, 0.8173, 0.9672], ["O", 0.8258, 0.1723, 0.6062], ["B", 0.0369, 0.5791, 0.6795], ["B", 0.4546, 0.0741, 0.9033], ["B", 0.2338, 0.241, 0.6874], ["O", 0.8465, 0.1379, 0.9649], ["O", 0.665, 0.3699, 0.6972], ["B", 0.4158, 0.8354, 0.9144], ["O", 0.5289, 0.2965, 0.6435], ["Ge", 0.5649, 0.7041, 0.9424], ["O", 0.893, 0.3505, 0.8219], ["O", 0.8825, 0.9309, 0.8437], ["O", 0.1563, 0.1473, 0.8168], ["O", 0.3459, 0.1969, 0.6069], ["B", 0.8249, 0.3638, 0.7982], ["O", 0.149, 0.8285, 0.6089], ["O", 0.3502, 0.0568, 0.7384], ["O", 0.3242, 0.2955, 0.8779], ["O", 0.637, 0.7853, 0.6078], ["O", 0.9639, 0.8497, 0.6529], ["O", 0.6528, 0.8411, 0.9677], ["Ge", 0.0977, 0.6342, 0.8472], ["O", 0.7502, 0.2492, 0.7809], ["B", 0.9206, 0.6964, 0.9397], ["O", 0.9224, 0.5255, 0.6976], ["B", 0.6608, 0.1829, 0.7587], ["O", 0.0186, 0.0444, 0.61], ["B", 0.8827, 0.827, 0.7783], ["O", 0.4996, 0.6255, 0.6462], ["O", 0.468, 0.7421, 0.9179], ["B", 0.8383, 0.846, 0.9241], ["Ge", 0.9023, 0.3246, 0.6285], ["O", 0.2845, 0.8029, 0.9264], ["O", 0.4523, 0.8867, 0.8229], ["O", 0.9287, 0.928, 0.7042], ["O", 0.9617, 0.103, 0.7364], ["B", 0.658, 0.3265, 0.6325], ["B", 0.4189, 0.8511, 0.6224], ["O", 0.5249, 0.1725, 0.9244], ["B", 0.1265, 0.2175, 0.7961], ["O", 0.0594, 0.524, 0.8762], ["B", 0.6619, 0.8177, 0.7556], ["O", 0.6454, 0.2988, 0.965], ["O", 0.9876, 0.2266, 0.8491], ["Ge", 0.4121, 0.9967, 0.6705], ["O", 0.2634, 0.1601, 0.7058], ["O", 0.1975, 0.1923, 0.6598], ["O", 0.1372, 0.0558, 0.8721], ["O", 0.3496, 0.8331, 0.7441], ["O", 0.053, 0.4446, 0.9224], ["O", 0.9944, 0.4802, 0.6071], ["B", 0.2653, 0.3429, 0.8981], ["O", 0.4187, 0.8575, 0.6513], ["B", 0.9743, 0.2844, 0.8241], ["B", 0.0395, 0.0856, 0.757], ["Ge", 0.8338, 0.7959, 0.6791], ["O", 0.507, 0.0357, 0.9655], ["O", 0.9984, 0.4927, 0.9666]]}, "structure_after_r2scan": {"lattice_angstrom": [[9.228, 5.328, 0.0], [-9.228, 5.328, 0.0], [0.0, 0.0, 47.794]], "sites_fractional": [["Si", 0.9991, 0.4937, 0.5727], ["Si", 0.163, 0.8327, 0.5742], ["Si", 0.0035, 0.0088, 0.5753], ["Si", 0.1703, 0.3347, 0.573], ["Si", 0.3354, 0.6744, 0.574], ["Si", 0.3365, 0.1698, 0.5735], ["Si", 0.5035, 0.5022, 0.5719], ["Si", 0.6634, 0.824, 0.5737], ["Si", 0.5001, 0.9955, 0.5728], ["Si", 0.667, 0.3334, 0.5711], ["Si", 0.8369, 0.6651, 0.5734], ["Si", 0.8302, 0.165, 0.5722], ["C", 0.1648, 0.6661, 0.5611], ["C", 0.3329, 0.9991, 0.5614], ["C", 0.1699, 0.1683, 0.5602], ["C", 0.3348, 0.5047, 0.561], ["C", 0.5025, 0.8325, 0.5594], ["C", 0.5004, 0.3343, 0.5596], ["C", 0.6716, 0.6655, 0.5594], ["C", 0.831, 0.9966, 0.5618], ["C", 0.6638, 0.1643, 0.5596], ["C", 0.8356, 0.4994, 0.5595], ["C", 0.0001, 0.8379, 0.5614], ["C", 0.0009, 0.3299, 0.5596], ["Si", 0.1663, 0.6664, 0.5211], ["Si", 0.3328, 0.9997, 0.5212], ["Si", 0.167, 0.1665, 0.5209], ["Si", 0.3333, 0.5013, 0.521], ["Si", 0.5006, 0.833, 0.5205], ["Si", 0.4998, 0.3335, 0.5203], ["Si", 0.6681, 0.6668, 0.5204], ["Si", 0.8327, 0.9986, 0.5213], ["Si", 0.6657, 0.1656, 0.5204], ["Si", 0.8339, 0.5002, 0.5204], ["Si", 0.9999, 0.8347, 0.5213], ["Si", 0.0003, 0.3327, 0.5205], ["C", 0.1667, 0.5, 0.5076], ["C", 0.3333, 0.8333, 0.5076], ["C", 0.1667, 1.0, 0.5076], ["C", 0.3333, 0.3333, 0.5076], ["C", 0.5, 0.6667, 0.5076], ["C", 0.5, 0.1667, 0.5076], ["C", 0.6667, 0.5, 0.5076], ["C", 0.8333, 0.8333, 0.5076], ["C", 0.6667, 1.0, 0.5076], ["C", 0.8333, 0.3333, 0.5076], ["C", 0.0, 0.6667, 0.5076], ["C", 0.0, 0.1667, 0.5076], ["Si", 0.1667, 0.5, 0.468], ["Si", 0.3333, 0.8333, 0.468], ["Si", 0.1667, 1.0, 0.468], ["Si", 0.3333, 0.3333, 0.468], ["Si", 0.5, 0.6667, 0.468], ["Si", 0.5, 0.1667, 0.468], ["Si", 0.6667, 0.5, 0.468], ["Si", 0.8333, 0.8333, 0.468], ["Si", 0.6667, 1.0, 0.468], ["Si", 0.8333, 0.3333, 0.468], ["Si", 0.0, 0.6667, 0.468], ["Si", 0.0, 0.1667, 0.468], ["C", 0.1667, 0.6667, 0.4548], ["C", 0.3333, 0.0, 0.4548], ["C", 0.1667, 0.1667, 0.4548], ["C", 0.3333, 0.5, 0.4548], ["C", 0.5, 0.8333, 0.4548], ["C", 0.5, 0.3333, 0.4548], ["C", 0.6667, 0.6667, 0.4548], ["C", 0.8333, 0.0, 0.4548], ["C", 0.6667, 0.1667, 0.4548], ["C", 0.8333, 0.5, 0.4548], ["C", 0.0, 0.8333, 0.4548], ["C", 0.0, 0.3333, 0.4548], ["Si", 0.1667, 0.6667, 0.4153], ["Si", 0.3333, 0.0, 0.4153], ["Si", 0.1667, 0.1667, 0.4153], ["Si", 0.3333, 0.5, 0.4153], ["Si", 0.5, 0.8333, 0.4153], ["Si", 0.5, 0.3333, 0.4153], ["Si", 0.6667, 0.6667, 0.4153], ["Si", 0.8333, 0.0, 0.4153], ["Si", 0.6667, 0.1667, 0.4153], ["Si", 0.8333, 0.5, 0.4153], ["Si", 0.0, 0.8333, 0.4153], ["Si", 0.0, 0.3333, 0.4153], ["C", 1.0, 0.5, 0.4023], ["C", 0.1667, 0.8333, 0.4023], ["C", 0.0, 0.0, 0.4023], ["C", 0.1667, 0.3333, 0.4023], ["C", 0.3333, 0.6667, 0.4023], ["C", 0.3333, 0.1667, 0.4023], ["C", 0.5, 0.5, 0.4023], ["C", 0.6667, 0.8333, 0.4023], ["C", 0.5, 1.0, 0.4023], ["C", 0.6667, 0.3333, 0.4023], ["C", 0.8333, 0.6667, 0.4023], ["C", 0.8333, 0.1667, 0.4023], ["Si", 1.0, 0.5, 0.3627], ["Si", 0.1667, 0.8333, 0.3627], ["Si", 0.0, 0.0, 0.3627], ["Si", 0.1667, 0.3333, 0.3627], ["Si", 0.3333, 0.6667, 0.3627], ["Si", 0.3333, 0.1667, 0.3627], ["Si", 0.5, 0.5, 0.3627], ["Si", 0.6667, 0.8333, 0.3627], ["Si", 0.5, 1.0, 0.3627], ["Si", 0.6667, 0.3333, 0.3627], ["Si", 0.8333, 0.6667, 0.3627], ["Si", 0.8333, 0.1667, 0.3627], ["C", 0.1667, 0.6667, 0.3495], ["C", 0.3333, 0.0, 0.3495], ["C", 0.1667, 0.1667, 0.3495], ["C", 0.3333, 0.5, 0.3495], ["C", 0.5, 0.8333, 0.3495], ["C", 0.5, 0.3333, 0.3495], ["C", 0.6667, 0.6667, 0.3495], ["C", 0.8333, 0.0, 0.3495], ["C", 0.6667, 0.1667, 0.3495], ["C", 0.8333, 0.5, 0.3495], ["C", 0.0, 0.8333, 0.3495], ["C", 0.0, 0.3333, 0.3495], ["H", 0.1667, 0.6667, 0.3271], ["H", 0.3333, 0.0, 0.3271], ["H", 0.1667, 0.1667, 0.3271], ["H", 0.3333, 0.5, 0.3271], ["H", 0.5, 0.8333, 0.3271], ["H", 0.5, 0.3333, 0.3271], ["H", 0.6667, 0.6667, 0.3271], ["H", 0.8333, 0.0, 0.3271], ["H", 0.6667, 0.1667, 0.3271], ["H", 0.8333, 0.5, 0.3271], ["H", 0.0, 0.8333, 0.3271], ["H", 0.0, 0.3333, 0.3271], ["Si", 0.9982, 0.4971, 0.0006], ["Si", 0.1678, 0.8324, 0.001], ["Si", 0.9977, 0.0017, 0.0017], ["Si", 0.1688, 0.3332, 0.0007], ["Si", 0.3287, 0.6717, 0.0013], ["Si", 0.3283, 0.1711, 0.9999], ["Si", 0.5013, 0.5094, 0.9979], ["Si", 0.6633, 0.8336, 0.0014], ["Si", 0.5029, 0.0069, 0.0002], ["Si", 0.6641, 0.3284, 0.9993], ["Si", 0.8369, 0.6661, 0.9989], ["Si", 0.8367, 0.1614, 0.9992], ["C", 0.1618, 0.6646, 0.0146], ["C", 0.3336, 0.0043, 0.0125], ["C", 0.1646, 0.1667, 0.0146], ["C", 0.334, 0.5048, 0.0124], ["C", 0.4979, 0.8367, 0.0135], ["C", 0.4998, 0.3379, 0.0113], ["C", 0.6695, 0.668, 0.0123], ["C", 0.8302, 0.9972, 0.0145], ["C", 0.6716, 0.1675, 0.0131], ["C", 0.8305, 0.497, 0.0124], ["C", 0.0012, 0.8342, 0.0124], ["C", 0.0003, 0.3312, 0.0126], ["Si", 0.1655, 0.6658, 0.0533], ["Si", 0.3333, 0.0011, 0.0524], ["Si", 0.1663, 0.1665, 0.0532], ["Si", 0.3336, 0.5009, 0.0524], ["Si", 0.4997, 0.8344, 0.0529], ["Si", 0.5001, 0.3348, 0.0518], ["Si", 0.6673, 0.6663, 0.0522], ["Si", 0.8324, 0.9996, 0.0532], ["Si", 0.6682, 0.1667, 0.0525], ["Si", 0.8322, 0.499, 0.0522], ["Si", 0.0001, 0.8332, 0.0525], ["Si", 0.9997, 0.3323, 0.0524], ["C", 0.1667, 0.5, 0.0657], ["C", 0.3333, 0.8333, 0.0657], ["C", 0.1667, 1.0, 0.0657], ["C", 0.3333, 0.3333, 0.0657], ["C", 0.5, 0.6667, 0.0657], ["C", 0.5, 0.1667, 0.0657], ["C", 0.6667, 0.5, 0.0657], ["C", 0.8333, 0.8333, 0.0657], ["C", 0.6667, 1.0, 0.0657], ["C", 0.8333, 0.3333, 0.0657], ["C", 0.0, 0.6667, 0.0657], ["C", 0.0, 0.1667, 0.0657], ["Si", 0.1667, 0.5, 0.1054], ["Si", 0.3333, 0.8333, 0.1054], ["Si", 0.1667, 1.0, 0.1054], ["Si", 0.3333, 0.3333, 0.1054], ["Si", 0.5, 0.6667, 0.1054], ["Si", 0.5, 0.1667, 0.1054], ["Si", 0.6667, 0.5, 0.1054], ["Si", 0.8333, 0.8333, 0.1054], ["Si", 0.6667, 1.0, 0.1054], ["Si", 0.8333, 0.3333, 0.1054], ["Si", 0.0, 0.6667, 0.1054], ["Si", 0.0, 0.1667, 0.1054], ["C", 0.1667, 0.6667, 0.1186], ["C", 0.3333, 0.0, 0.1186], ["C", 0.1667, 0.1667, 0.1186], ["C", 0.3333, 0.5, 0.1186], ["C", 0.5, 0.8333, 0.1186], ["C", 0.5, 0.3333, 0.1186], ["C", 0.6667, 0.6667, 0.1186], ["C", 0.8333, 0.0, 0.1186], ["C", 0.6667, 0.1667, 0.1186], ["C", 0.8333, 0.5, 0.1186], ["C", 0.0, 0.8333, 0.1186], ["C", 0.0, 0.3333, 0.1186], ["Si", 0.1667, 0.6667, 0.1581], ["Si", 0.3333, 0.0, 0.1581], ["Si", 0.1667, 0.1667, 0.1581], ["Si", 0.3333, 0.5, 0.1581], ["Si", 0.5, 0.8333, 0.1581], ["Si", 0.5, 0.3333, 0.1581], ["Si", 0.6667, 0.6667, 0.1581], ["Si", 0.8333, 0.0, 0.1581], ["Si", 0.6667, 0.1667, 0.1581], ["Si", 0.8333, 0.5, 0.1581], ["Si", 0.0, 0.8333, 0.1581], ["Si", 0.0, 0.3333, 0.1581], ["C", 1.0, 0.5, 0.1711], ["C", 0.1667, 0.8333, 0.1711], ["C", 0.0, 0.0, 0.1711], ["C", 0.1667, 0.3333, 0.1711], ["C", 0.3333, 0.6667, 0.1711], ["C", 0.3333, 0.1667, 0.1711], ["C", 0.5, 0.5, 0.1711], ["C", 0.6667, 0.8333, 0.1711], ["C", 0.5, 1.0, 0.1711], ["C", 0.6667, 0.3333, 0.1711], ["C", 0.8333, 0.6667, 0.1711], ["C", 0.8333, 0.1667, 0.1711], ["Si", 1.0, 0.5, 0.2107], ["Si", 0.1667, 0.8333, 0.2107], ["Si", 0.0, 0.0, 0.2107], ["Si", 0.1667, 0.3333, 0.2107], ["Si", 0.3333, 0.6667, 0.2107], ["Si", 0.3333, 0.1667, 0.2107], ["Si", 0.5, 0.5, 0.2107], ["Si", 0.6667, 0.8333, 0.2107], ["Si", 0.5, 1.0, 0.2107], ["Si", 0.6667, 0.3333, 0.2107], ["Si", 0.8333, 0.6667, 0.2107], ["Si", 0.8333, 0.1667, 0.2107], ["C", 0.1667, 0.6667, 0.2239], ["C", 0.3333, 0.0, 0.2239], ["C", 0.1667, 0.1667, 0.2239], ["C", 0.3333, 0.5, 0.2239], ["C", 0.5, 0.8333, 0.2239], ["C", 0.5, 0.3333, 0.2239], ["C", 0.6667, 0.6667, 0.2239], ["C", 0.8333, 0.0, 0.2239], ["C", 0.6667, 0.1667, 0.2239], ["C", 0.8333, 0.5, 0.2239], ["C", 0.0, 0.8333, 0.2239], ["C", 0.0, 0.3333, 0.2239], ["H", 0.1667, 0.6667, 0.2463], ["H", 0.3333, 0.0, 0.2463], ["H", 0.1667, 0.1667, 0.2463], ["H", 0.3333, 0.5, 0.2463], ["H", 0.5, 0.8333, 0.2463], ["H", 0.5, 0.3333, 0.2463], ["H", 0.6667, 0.6667, 0.2463], ["H", 0.8333, 0.0, 0.2463], ["H", 0.6667, 0.1667, 0.2463], ["H", 0.8333, 0.5, 0.2463], ["H", 0.0, 0.8333, 0.2463], ["H", 0.0, 0.3333, 0.2463], ["O", 0.3494, 0.7116, 0.608], ["O", 0.7189, 0.9061, 0.83], ["O", 0.6738, 0.3323, 0.6046], ["O", 0.3221, 0.698, 0.9674], ["B", 0.2652, 0.7738, 0.9538], ["O", 0.2761, 0.9296, 0.6941], ["O", 0.2085, 0.5496, 0.8212], ["O", 0.7077, 0.1971, 0.7331], ["O", 0.9492, 0.8354, 0.7756], ["O", 0.9537, 0.8171, 0.9261], ["O", 0.2636, 0.275, 0.9245], ["Ge", 0.0936, 0.1948, 0.6317], ["B", 0.8645, 0.5453, 0.8091], ["O", 0.5, 0.5364, 0.9633], ["B", 0.406, 0.1794, 0.6321], ["O", 0.0279, 0.625, 0.6525], ["B", 0.5674, 0.1644, 0.9517], ["Ge", 0.0276, 0.0332, 0.8587], ["O", 0.4606, 0.6524, 0.6935], ["B", 0.2536, 0.2633, 0.9525], ["O", 0.7708, 0.3333, 0.648], ["B", 0.5548, 0.6457, 0.6198], ["O", 0.2729, 0.5746, 0.7355], ["O", 0.8016, 0.6234, 0.8011], ["B", 0.8929, 0.0446, 0.9531], ["O", 0.6926, 0.7965, 0.6731], ["O", 0.9656, 0.6019, 0.9275], ["O", 0.9929, 0.2608, 0.65], ["O", 0.7079, 0.7202, 0.9211], ["O", 0.3493, 0.0496, 0.6444], ["O", 0.7109, 0.8216, 0.7327], ["O", 0.5168, 0.52, 0.6057], ["O", 0.1779, 0.3363, 0.6072], ["O", 0.4936, 0.7364, 0.7582], ["O", 0.9858, 0.0135, 0.9679], ["O", 0.5006, 0.9519, 0.9005], ["O", 0.5282, 0.0274, 0.764], ["B", 0.3127, 0.6833, 0.8322], ["B", 0.2924, 0.1351, 0.8829], ["O", 0.2526, 0.7275, 0.8529], ["O", 0.1699, 0.5676, 0.6801], ["B", 0.4031, 0.9619, 0.7487], ["O", 0.6885, 0.7336, 0.7795], ["O", 0.0394, 0.1936, 0.8062], ["B", 0.0986, 0.4372, 0.8967], ["O", 0.6021, 0.7232, 0.8576], ["O", 0.9538, 0.5928, 0.8319], ["O", 0.4936, 0.9733, 0.6071], ["B", 0.3684, 0.7104, 0.7459], ["Ge", 0.9999, 0.7366, 0.6304], ["O", 0.5742, 0.0882, 0.6908], ["O", 0.1845, 0.323, 0.9669], ["O", 0.2365, 0.3495, 0.6964], ["O", 0.1343, 0.0813, 0.7786], ["Ge", 0.2787, 0.5277, 0.7009], ["B", 0.7423, 0.8367, 0.853], ["B", 0.5761, 0.7929, 0.8351], ["B", 0.2912, 0.0392, 0.7119], ["B", 0.0034, 0.5079, 0.9388], ["B", 0.6519, 0.2083, 0.708], ["B", 0.8567, 0.8974, 0.7287], ["O", 0.7553, 0.5746, 0.6837], ["O", 0.8475, 0.6578, 0.6079], ["O", 0.8502, 0.6608, 0.965], ["B", 0.7907, 0.4738, 0.6932], ["O", 0.2061, 0.4069, 0.8899], ["O", 0.3137, 0.1895, 0.9659], ["O", 0.8534, 0.9797, 0.9273], ["B", 0.5492, 0.6915, 0.6709], ["O", 0.3874, 0.0857, 0.8851], ["O", 0.8258, 0.4211, 0.7943], ["O", 0.179, 0.8179, 0.967], ["O", 0.8239, 0.1686, 0.6061], ["B", 0.0439, 0.5689, 0.6772], ["B", 0.4735, 0.0663, 0.9033], ["B", 0.2304, 0.2266, 0.6865], ["O", 0.847, 0.1347, 0.9649], ["O", 0.677, 0.3422, 0.7002], ["B", 0.4207, 0.8257, 0.9147], ["O", 0.529, 0.2929, 0.6442], ["Ge", 0.5664, 0.6966, 0.9425], ["O", 0.8999, 0.2895, 0.8232], ["O", 0.8661, 0.8722, 0.8665], ["O", 0.11, 0.0327, 0.8271], ["O", 0.3453, 0.189, 0.6075], ["B", 0.8309, 0.2972, 0.7991], ["O", 0.1511, 0.8276, 0.6086], ["O", 0.3508, 0.0472, 0.7378], ["O", 0.3279, 0.2779, 0.8787], ["O", 0.6358, 0.7828, 0.6077], ["O", 0.9628, 0.8408, 0.6532], ["O", 0.6524, 0.8361, 0.9673], ["Ge", 0.0852, 0.5612, 0.8456], ["O", 0.7611, 0.1838, 0.7813], ["B", 0.925, 0.6926, 0.9398], ["O", 0.9318, 0.5033, 0.6959], ["B", 0.6651, 0.1393, 0.7592], ["O", 0.0156, 0.0375, 0.6098], ["B", 0.8146, 0.7329, 0.7848], ["O", 0.5001, 0.6223, 0.646], ["O", 0.4587, 0.7214, 0.9184], ["B", 0.8413, 0.8433, 0.924], ["Ge", 0.9023, 0.3206, 0.6281], ["O", 0.2935, 0.8067, 0.9264], ["O", 0.4521, 0.7631, 0.823], ["O", 0.9246, 0.8643, 0.7084], ["O", 0.9481, 0.0119, 0.7454], ["B", 0.6574, 0.3238, 0.6327], ["B", 0.4212, 0.8442, 0.6219], ["O", 0.5415, 0.1668, 0.9241], ["B", 0.0999, 0.1068, 0.8047], ["O", 0.025, 0.4633, 0.8763], ["B", 0.6317, 0.7661, 0.7569], ["O", 0.648, 0.296, 0.9653], ["O", 0.9778, 0.1683, 0.855], ["Ge", 0.4183, 0.9859, 0.6703], ["O", 0.2634, 0.1471, 0.7046], ["O", 0.1954, 0.1811, 0.6588], ["O", 0.1458, 0.0348, 0.8837], ["O", 0.3286, 0.8151, 0.7447], ["O", 0.0596, 0.4382, 0.9239], ["O", 0.9945, 0.4767, 0.607], ["B", 0.2651, 0.3253, 0.8982], ["O", 0.424, 0.8487, 0.6508], ["B", 0.9708, 0.2136, 0.8284], ["B", 0.0118, 0.977, 0.766], ["Ge", 0.8322, 0.7616, 0.6794], ["O", 0.5096, 0.0327, 0.9659], ["O", 0.9996, 0.4894, 0.967]]}, "definitions": "The barrier for holes is the channel's valence edge less the insulator's, and that for electrons is the insulator's conduction edge less the channel's. By our own rule, the glass's valence edge passes over one filled level for every 20 anions, which in oxides usually puts it 0.2 to 0.7 eV under the highest, and with nitrogen can put it further. Its conduction edge passes over up to as many empty levels that are spread over fewer than ten atoms.", "run_times": ["r²SCAN and HSE06 on the channel's crystal (8 atoms): 8 s on 16 vCPUs (Intel Xeon).", "melt, quench and vibrations of the glass with PET-MAD, 6 runs (130 atoms): 2,185 to 4,788 s each on 4 vCPUs (AMD EPYC, Intel Xeon).", "r²SCAN relaxation of the glass in the DFT code, 6 runs (130 atoms): 280 to 979 s each on 16 vCPUs (AMD EPYC, Intel Xeon).", "levels of the glass in the DFT code, once with HSE06 and twice with dielectric-dependent PBE0, 6 runs (130 atoms): 328 to 1,250 s each on 16 vCPUs (AMD EPYC, Intel Xeon).", "melt and quench of the insulator on the channel with PET-MAD, 10 runs (297 atoms): 1,166 to 2,501 s each on 16 vCPUs (AMD EPYC, Intel Xeon).", "r²SCAN relaxation of the stack in the DFT code, 10 runs (393 atoms): 218 to 578 s each on 16 vCPUs (AMD EPYC, Intel Xeon)."]}